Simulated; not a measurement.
{"formula": "MgCuAu6", "space_group": "P4/mmm", "property": "optical response and colour of a metal", "method": {"name": "r²SCAN", "program": "dft", "known_error": "In our tests on 21 metals, its reflectance near 633 nm missed the measured one by 4 percentage points in the median, but by 19 to 28 in copper, TiN and AuAl₂, and in an earlier test by 38 in VN."}, "notes": ["The spectrum is that of independent particles, without local fields or spin–orbit coupling. The free electrons' damping isn't calculated, but taken as 0.1 eV. The transitions between bands are smeared by 0.1 eV, and their lifetimes, which would smooth peaks and dips, are left out.", "A reflectance is a flat surface's at normal incidence, and the colour is that of its mirror reflection in daylight. They and ε are means over polarisations. The film is free-standing and has that mean ε, and the sunlight is AM1.5G. The sphere is far smaller than the wavelength, and a value for a range is a mean over photon energy. The dip is the lowest clear local minimum from 390 to 750 nm, and its place is only rough.", "r²SCAN puts the filled d bands of Au too high, so any transitions from them begin too low, in a true metal by some tenths of an eV.", "The lowest plasmon is taken as the first energy at which ε₁ rises through zero with an ε₂ under 2, or under 5 if that zero is sharp."], "values": {"unscreened_plasma_energy_of_free_electrons_eV": 7.51, "polarisation_of_plasmon_and_onset": "none, as they are those of the mean ε", "lowest_plasmon_eV": null, "interband_onset_eV": null, "reflectance_percent": {"450 nm": 47, "550 nm": 56, "633 nm": 85, "650 nm": 87}, "permittivity_at_633_nm": {"ε1": -12, "ε2": 3.8}, "dip_in_reflectance": {"wavelength_nm": 510, "reflectance_percent": 42}, "interband_ε2": {"0.5 eV": 97, "0.75 eV": 29, "1 eV": 13, "1.25 eV": 7.9, "1.5 eV": 5.3, "2 eV": 3.1, "3 eV": 10, "5 eV": 4.6}, "plasmonic_quality_−ε1/ε2_at_633_nm": 3.1, "colour_CIELAB": {"L*": 82, "a*": 19, "b*": 14, "C*": 23}, "sunlight_absorbed_by_an_opaque_piece_percent": 22, "daylight_through_a_10_nm_film_percent": 54, "width_of_hyperbolic_range_eV": 0.0, "absorption_of_a_small_sphere_in_water_um2_per_um3": {"400 to 700 nm": 27, "700 to 1350 nm": 1.3}, "mean_interband_ε2_from_800_to_2500_nm": 22}, "structure": {"cell": {"a": 4.048, "c": 8.145}, "sites": [["Mg", "1a", 0, 0, 0], ["Cu", "1b", 0, 0, 0.5], ["Au", "1c", 0.5, 0.5, 0], ["Au", "1d", 0.5, 0.5, 0.5], ["Au", "4i", 0, 0.5, 0.2548]], "relaxed_in": "r²SCAN", "starting_structure": "a calculated one from the Alexandria database"}, "ground_state": {"method": "r²SCAN", "program": "dft", "energy_above_hull_meV_per_atom": 18, "magnetic_order": "none"}, "notes_on_the_results": {"notes": ["The mean ε₁ first rises through zero at 6.47 eV, but with an ε₂ of 3.7 that is too damped to count as a plasmon. With such a loss a zero counts only if its width is under a fifth of its energy, and this one's width is more than that energy. The mean ε has no plasmon up to 23 eV.", "Up to 8 eV, the mean ε₂ of the transitions between bands has a local peak of 11 at 2.9 eV. It is already over 1 at 0.3 eV, the lowest energy that is looked at, so no onset is given.", "Between 0.5 and 5 eV, a small sphere of it in water absorbs with its most prominent peak at 2.25 eV, where its cross-section for each volume is 50 μm² per μm³ and ε is −4.5 + 4.6i for the polarisation that absorbs most. By 5 eV that cross-section has risen further, to 85. The sphere's plasmon needs ε₁ near −3.5 and a small ε₂.", "From 6.35 eV to 6.51 eV, ε₁ is negative for one polarisation and positive for another. But to count as hyperbolic it has to be larger in size than ε₂ in both, and no such range is 0.05 eV wide. Within that stretch it comes nearest at 6.44 eV, where ε is −0.06 + 3.7i across c and 0.06 + 3.7i along c."]}, "run_times": {"this_property": ["r²SCAN single point with independent-particle optics (8 atoms, 432 k-points, 116 bands, k·p interpolation between the k-points): 90 s on 4 vCPUs (AMD EPYC)."]}}